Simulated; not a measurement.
{"formula": "Ag6SeF12", "space_group": "R-3", "property": "lattice thermal conductivity", "of": {"temperature_K": 300}, "method": {"name": "harmonic phonons by finite displacements in r²SCAN", "program": "Our DFT code for the forces and phonopy 4.13 for the interpolation, with our own scripts for the force constants and sums", "known_error": "In our tests of r²SCAN, 11 of 136 crystals with a measured structure had an imaginary mode, and in 7 crystals whose lowest mode was at 20i to 73i cm⁻¹, VASP's lay within 9 cm⁻¹ of it."}, "notes": ["The electrons are smeared by 0.15 eV, which weakens any anomaly that comes from the Fermi surface.", "The k-points can move a metal's low modes far: in our tests a denser mesh raised one by half in one metal, and made a large imaginary one real in another.", "The spectrum is that of this magnetic state, and weak moments that the real metal lacks could hide an instability.", "The remaining notes are on the crystal's structure and ground state.", "Without a U, r²SCAN can turn an insulating oxide or halide with moments into a metal.", "r²SCAN can give a metal moments that are too large, or that the real one lacks, and can choose the wrong order."], "caution": "Some of these results are doubtful; see the notes after them.", "structure": {"cell": {"a": 10.117, "c": 9.658}, "sites": [["Ag", "18f", 0.0401, 0.2476, 0.6475], ["Se", "3a", 0, 0, 0], ["F", "18f", 0.0191, 0.2325, 0.3997], ["F", "18f", 0.0569, 0.1792, 0.8866]], "relaxed_in": "r²SCAN", "starting_structure": "a calculated one from the Open Quantum Materials Database"}, "values": {"conductivity_W_per_m_K": null}, "ground_state": {"method": "r²SCAN", "program": "our DFT code", "energy_above_hull_meV_per_atom": 32, "magnetic_order": "ferromagnetic"}, "notes_on_the_results": {"notes": ["No conductivity was calculated, since the Boltzmann equation needs every phonon to be real.", "The imaginary modes weren't calculated again with more k-points, although too few can make one where the bands are steep.", "There are imaginary modes at 4 of the 4 wavevectors that were calculated. The lowest calculated mode is 132i cm⁻¹ at Γ. It has 95% of its kinetic energy on F, and moves the atoms mostly perpendicular to c. F moves furthest. So in r²SCAN the crystal would distort at 0 K, but that functional can invent such a mode in a magnetic metal. In our test it gave a stable ferromagnet (hcp Co) a mode of about 250i cm⁻¹ in two codes, where PBEsol has a real one at 266 cm⁻¹.", "The remaining notes are on the crystal's structure and ground state.", "The ground state's Fermi level lies about 0.3 eV below a gap of about 2.1 eV, with 2 holes between them for every 19 atoms."]}, "run_times": {"this_property": ["Our DFT code, r²SCAN single point, 92 runs (spin-polarised): from 20 s (19 atoms, 160 k-points) to 3.1 min (38 atoms, 80 k-points) on 16 vCPUs, summing to 2.4 h.", "phonopy, phonon spectrum and thermal properties from given force constants (19 atoms): 2 s on 4 vCPUs (AMD EPYC).", "phonopy, phonon density of states from given force constants (19 atoms): 2 s on 4 vCPUs (AMD EPYC).", "Together these used 39 vCPU-hours."]}}